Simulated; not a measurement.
{"property": "XPS core-level shifts at a defect", "host": "wurtzite GaN", "formula": "GaN", "space_group": "P6_3mc", "defect": "a vacancy of N next to an interstitial H", "symbol": "v_N–H_i(0)", "charge": 0, "series": ["Core-level shifts of the host's atoms around an interstitial guest next to a vacancy of N in wurtzite GaN"], "method": "Every value is calculated by DFT, and not measured, in the plane-wave PAW program VASP 6.6.1. The cell has 156 sites, on a lattice from r²SCAN in our DFT code, with one mean-value k-point, a cutoff of 410 eV, a finer grid for the density than usual and the PAW files Ga_d_GW, H and N. The start is the lowest state of this charge in an earlier search of many sites, shapes and spins, in r²SCAN and HSE06. Its relaxation is in the meta-GGA r²SCAN, as a closed shell. That state's bonds, charges and core levels are used to choose at most three atoms, within 5.5 Å of the defect. On that structure, r²SCAN, the screened hybrid HSE06 and the GGA PBEsol give each one's binding energy as the difference of two total energies (ΔSCF), without and with a whole core hole. Its electron leaves the cell, the valence electrons relax, and the atoms and the other core electrons are held. The hole has no spin, and there is no spin–orbit coupling. Such an energy holds a constant of the PAW file, so only its shift is given, from a reference in the same supercell. Our own code aligns each cell with the perfect one by its far atoms' core levels, and takes out the potential of a charged defect's images, as Kumagai and Oba's point charges (Phys. Rev. B 89, 195205) in the crystal's calculated static permittivity. Bader charges are from critic2, with the smooth valence density summed in the whole density's basins, so they can differ from all-electron ones. The warm-ups start from neutral atoms' density, which in a charged cell draws a harmless warning from VASP's mixer (BRMIX).", "definitions": "A positive shift is to a higher binding energy. It's that between two peaks of one sample, with one Fermi level, in the limit of few defects. A defect that moves the Fermi level also moves all the peaks together, which isn't counted. A charged defect's own potential is counted, with no screening by free carriers or by a nearby defect of the other sign. The initial-state part is from the Kohn–Sham core level in the ground state, and the screening part is the rest, which is negative where the electrons screen the hole better than at the reference. The final state is the one that an SCF with a closed shell reached, and there are no satellites, widths or intensities. Few atoms lie beside a dilute defect, so a shift doesn't show that its peak could be seen. A small v is a vacancy.", "lab_check": "This method missed its lab check, whose mark was a mean miss of 25%. On 36 shifts of a host's atom with one or two known bonds changed, r²SCAN's mean miss was 0.63 eV, or 56% of the measured shifts' mean size (59% in HSE06 and 52% in PBEsol). Of the 34 that were measured at 0.3 eV or more, it gave 33 the right sign and 1 almost no shift, but it gave the smaller shift of Si–H in silicon the wrong sign. All are lines of O, C, Si, Ge or As, so no metal's line was checked, and none was measured at a lone defect in a bulk crystal. They are of the same bond at a surface, at an interface or in a film, where its strain, screening and charge differ. Our shift was too large in 13 of the 14 where our defect was charged (mostly O–H), and too small in 15 of the 22 where it was neutral. On 6 shifts between two forms of a guest, mostly in heavily doped or implanted samples, r²SCAN's mean miss was 2.55 eV (89%), with every sign right. Most of that miss is from two shifts in SiO₂ between forms of opposite charge, which it made about 2.5 times too large.", "known_error": "In our tests in r²SCAN, a cell about twice as large moved 35 shifts at 16 charged defects by a mean 0.02 eV (1.5% of their mean size) and at most 0.08, and 12 shifts at 6 neutral ones by a mean 0.04 eV (6%) and at most 0.15, at a deep defect in silicon. A cutoff of 600 eV with harder PAW files for the light elements moved 20 shifts by a mean 0.01 eV (0.7%). Like atoms' core levels in the perfect cells differ by up to 0.04 eV, and mostly by under 0.01, so a shift of under 0.1 eV means little. Searching 61 defects again, with three times the random moves, found a lower state at 7 of their 183 stable charges (4%).", "notes": ["Any electrons in the empty site are counted in its neighbours' Bader charges, and can be shared out unevenly among like atoms, so only their sum is reliable.", "H has no core level."], "lines": [{"line": "Ga 2p", "atom": "Ga4", "which": "the Ga whose bonds the defect changes most, or one of several such, which is on or near a site of its own, 1.8 Å from the nearest part of the defect", "neighbours_in_r²SCAN": "3 N at 1.97 to 2.06 Å and 1 Ga at 2.70 Å", "Bader_charge_in_r²SCAN_e": 1.07, "against": "the line of Ga in the perfect crystal", "shift_eV": {"r²SCAN": -0.38, "HSE06": -0.36, "PBEsol": -0.36}, "agreement_between_methods": "The three methods agree on the sign. They span 0.02 eV, or 5% of their mean size.", "parts_in_r²SCAN_eV": {"initial_state": 0.0, "screening": -0.38}, "alignment_and_images_included_in_r²SCAN_eV": -0.02, "reference_sites_in_r²SCAN": [{"neighbours": "4 N at 1.95 Å", "Bader_charge_e": 1.61}]}, {"line": "N 1s", "atom": "N19", "which": "of the N at and around the defect, the one with the largest initial-state shift, which is on or near a site of its own, 3.3 Å from the nearest part of the defect", "neighbours_in_r²SCAN": "4 Ga at 1.92 to 1.96 Å", "Bader_charge_in_r²SCAN_e": -1.61, "against": "the line of N in the perfect crystal", "shift_eV": {"r²SCAN": -0.37, "HSE06": -0.38, "PBEsol": -0.35}, "agreement_between_methods": "The three methods agree on the sign. They span 0.03 eV, or 8% of their mean size.", "parts_in_r²SCAN_eV": {"initial_state": -0.3, "screening": -0.07}, "alignment_and_images_included_in_r²SCAN_eV": -0.02, "reference_sites_in_r²SCAN": [{"neighbours": "4 Ga at 1.95 Å", "Bader_charge_e": -1.61}]}, {"line": "Ga 2p", "atom": "Ga3", "which": "of the Ga at and around the defect, the one with the largest initial-state shift, which is on or near a site of its own, 1.7 Å from the nearest part of the defect", "neighbours_in_r²SCAN": "1 H at 1.67 Å and 3 N at 1.92 to 1.93 Å", "Bader_charge_in_r²SCAN_e": 1.51, "against": "the line of Ga in the perfect crystal", "shift_eV": {"r²SCAN": 0.32, "HSE06": 0.36, "PBEsol": 0.28}, "agreement_between_methods": "The three methods agree on the sign. They span 0.08 eV, or 25% of their mean size.", "parts_in_r²SCAN_eV": {"initial_state": 0.52, "screening": -0.2}, "alignment_and_images_included_in_r²SCAN_eV": -0.02, "reference_sites_in_r²SCAN": [{"neighbours": "4 N at 1.95 Å", "Bader_charge_e": 1.61}]}], "structure_in_r²SCAN": {"shape": "One H lies between the sites, with 2 Ga at 1.67 Å. A 4-fold site of N is empty, 1.20 Å from the H.", "largest_force_eV_per_Å": 0.03, "triplet_above_the_closed_shell_at_this_structure_and_k_point_eV": 2.03, "nearest_and_most_shifted_atoms": {"columns": "atom, x, y and z (Å from the defect's middle), Bader charge (e), and initial-state shift (eV; Ga 2p and N 1s) from its own site in the perfect crystal, or for one of the defect's own atoms from its reference", "rows": ["H1 0.001 -0.496 0.337 -0.50 –", "Ga2 1.667 -0.562 0.397 +1.51 +0.51", "Ga3 -1.666 -0.562 0.398 +1.51 +0.52", "Ga4 -0.002 2.236 0.068 +1.07 +0.00", "Ga5 -0.002 0.681 -2.142 +1.08 +0.02", "N6 1.625 -2.334 -0.345 -1.60 +0.04", "N7 -1.624 -2.334 -0.344 -1.60 +0.04", "N8 1.630 -0.441 2.317 -1.60 +0.06", "N9 -1.627 -0.439 2.317 -1.60 +0.06", "Ga10 0.001 -3.197 0.302 +1.62 +0.05", "Ga11 0.002 0.482 2.881 +1.62 +0.06", "N12 -0.001 2.275 2.127 -1.59 +0.12", "N13 -1.543 -0.382 -2.876 -1.60 +0.06", "N14 1.539 -0.380 -2.878 -1.60 +0.06", "N15 -3.133 0.477 -0.315 -1.60 +0.28", "N16 3.134 0.475 -0.321 -1.60 +0.28", "N17 1.611 3.285 -0.369 -1.61 -0.16", "N18 -1.612 3.286 -0.367 -1.61 -0.16", "N19 -0.002 2.440 -3.010 -1.61 -0.30", "Ga20 -0.005 2.364 -4.925 +1.62 -0.14"]}, "primitive_cell_Å": ["3.1839 0.0000 0.0000", "-1.5920 2.7574 0.0000", "0.0000 0.0000 5.1846"], "supercell_matrix": [[3, -1, 1], [-2, -3, 2], [1, -2, -2]], "nearest_image_Å": 12.6}, "run_times": ["r²SCAN relaxation in VASP, with core levels and a triplet's single point (156 atoms): 1,086 s on 16 vCPUs (AMD EPYC).", "r²SCAN relaxation of the perfect cell in VASP, with core levels (156 atoms): 701 s on 16 vCPUs (AMD EPYC).", "r²SCAN single point in VASP, and its Bader charges in critic2, 2 runs (156 atoms): 605 to 787 s each on 16 vCPUs (AMD EPYC, Intel Xeon).", "r²SCAN single points without a core hole and with each, in VASP, from a semilocal warm-up, 3 runs (156 atoms): 970 to 2,503 s each on 16 vCPUs (AMD EPYC).", "HSE06 single point without a core hole, in VASP, from a semilocal warm-up, 2 runs (156 atoms): 3,015 to 3,480 s each on 16 vCPUs (AMD EPYC, Intel Xeon).", "HSE06 single point with a core hole, in VASP, from a semilocal warm-up, 5 runs (156 atoms): 1,786 to 3,527 s each on 16 vCPUs (AMD EPYC, Intel Xeon).", "PBEsol single points without a core hole and with each, in VASP, from a semilocal warm-up, 3 runs (156 atoms): 486 to 1,111 s each on 16 vCPUs (AMD EPYC).", "PBEsol single point without a core hole, in VASP, from a semilocal warm-up (156 atoms): 181 s on 16 vCPUs (Intel Xeon)."]}